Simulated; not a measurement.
{"property": "capture of carriers at a defect's level", "host": "diamond", "formula": "C", "space_group": "Fd-3m", "defect": "As on a site of C next to O on a site of C", "symbol": "As_C–O_C", "level": "(+1/0)", "method": "Every value is calculated by DFT, and not measured, in our plane-wave PAW DFT code. Each is under its method's name: the screened hybrid HSE06; DD-r²SCAN, which is r²SCAN with a share of 1/ε∞ = 0.173 of unscreened exact exchange; the middle-range hybrid HISS; or plain r²SCAN, whose gap is too narrow. The cell has 216 sites, on r²SCAN's lattice, with a shifted 2×2×2 k-mesh and smooth cutoffs centred on 510 eV (HSE06 and HISS) and 540 eV (DD-r²SCAN and r²SCAN). Each charge's start came from a search of many sites, shapes and spins in r²SCAN and HSE06, on an earlier build, or from further HSE06 relaxations that bettered it. HSE06 relaxed those starts. To find two states that a downhill path joins, one charge's structure is then given the other charge and relaxed. Each method relaxed both states at those spins, and followed each along the line through the minima, with closed shells kept unpolarised. Lower electronic states were searched for at both minima's structures, and not at the other points. The points take a looser SCF tolerance than the default, which moved a test's energy by under 0.2 meV. Where the carrier leaves its orbital on the defect, the difference of the two curves is extended as a straight line. Levels have Kumagai and Oba's correction (Phys. Rev. B 89, 195205), and count from that method's own band edges. Cross-sections follow Alkauskas, Yan and Van de Walle (Phys. Rev. B 90, 075202), on each method's anharmonic curves. All take HSE06's electron–phonon coupling with the bands within 26 meV of the edge, uncorrected for the cell's charge, and a point charge's Sommerfeld factor at HSE06's harmonic mean mass. That analysis is by our own code. There is no spin–orbit coupling, dispersion term, vibrational entropy or narrowing of the gap by vibrations.", "lab_check": {"result": "This kind missed most of the marks that were set before it was compared with measurements. Only its levels passed. The figures are HSE06's, mostly for Si, Ge and GaN, and no gate oxide or silicon nitride was checked.", "levels": "Passed in HSE06 and DD-r²SCAN, and missed in the other two. 55 of 57 were found, and missed by 0.13 eV on average (10% of the gap), and by up to 0.67. DD-r²SCAN's missed by 0.13, HISS's by 0.18 and r²SCAN's by 0.28. Differences within a host missed by 0.14 eV, which is 90% of their mean size, though those over 0.2 eV had the right sign in 93% of pairs. The only three in oxides (Ga₂O₃ and ZnO) were all about 0.4 eV too shallow (34 to 71% of their depth). HSE06's gaps of GaN and AlN are 8% too narrow, and the other hybrids' 5 to 16% too wide. Oxides' gaps may be further off.", "relaxation_energies": "Missed. 20 were too large by 0.17 eV on average (53% of the measured mean), as an offset and not a factor, and the other hybrids' were larger still. In GaN about 0.07 eV of that comes from how the measured ones are defined. Changes within a host were good to 28%, and those over 0.1 eV had the right sign in 96% of pairs. Ten phonon energies were 37% too low, largely as they leave out the ions beyond the cell.", "light": "Missed. All 16 energies were too low, by 0.45 eV on average (17%; DD-r²SCAN's missed by 12% and HISS's by 11%) and by up to 1.3 in ZnO, though changes over 0.2 eV within a host all had the right sign. Ten widths in GaN were within 11% on average, but their order was unreliable.", "cross_sections": "Missed badly. 30 of 44 got a value. The 16 that release under three times their relaxation energy were off by a median factor of 10, and by up to 10⁵. The other 14 were off by a median factor of about 6,000, and by up to 10¹⁰ or more, nearly all too low, as were all 7 at attractive centres.", "barriers": "Missed. The cross-sections' own had a value for only 11, which missed by 0.02 eV on average, or as much as their size. Of the 16 classical barriers on the curves, 8 were under 0.1 eV, and the rest were 0.12 to 2.3 eV. So a high barrier or a small cross-section here doesn't show that the real capture is slow."}, "known_error": "A random sample, of 69 levels of 25 defects, was repeated in HSE06 in a cell about twice as large, at one k-point. In gaps over 2 eV the levels moved by 0.3% of the gap on average, the relaxation energies by 1.5% of their mean and the barriers by 5% of theirs. In narrower gaps those were 1.3%, 7% and 27%, the last mostly in a few cases. Cross-sections typically moved under twofold, but at worst by over 10⁵ (in Ge). By the later, fuller set of those repeats, about one in nine distances between the minima, and one in seven Huang–Rhys factors, moved by 10% or more. Searching 26 crossings in all coordinates changed their barriers by about 20% of their mean, and lowered 5 by over 0.1 eV. In a small cell, VASP's HSE06 repeated 172 sums of the two relaxation energies to 0.3% of their mean in the wider gaps, and to 0.5% in the narrower. In one more it ended in another electronic state, and was 55% higher. A barrier that rests on an extended curve is rough. Searching 61 defects again, with three times the random moves, found a lower state at 7 of their 183 stable charges (4%).", "definitions": "Q is the mass-weighted distance along the straight line from the higher charge's minimum (x = 0) to the lower's (x = 1). A charge's relaxation energy is its energy at the other's structure above its own minimum. Its phonon energy is from the cell's curvature along Q about that minimum, and its Huang–Rhys factor counts the phonons in its relaxation. A barrier on the curves is the least classical energy at which the two states meet, with the carrier at its band's edge. Tunnelling or a crossing off the line can make a real activation energy far lower, and a repulsive centre's field adds to it. Marcus's is (released − λ)²/4λ, for the mean relaxation energy λ, where the two are within twofold. A capture is inverted if it releases more than the final charge's relaxation energy. Light's energies are vertical ones, between the level and that band's edge. They're given where they lie in the gap and both charges keep the carrier on the defect, and don't show that it glows. A width is at half height, for a Gaussian. It takes one vibration along the line for all those in the cell, and so is narrower than they would give wherever soft and stiff ones both take part. A cross-section is for direct capture by many phonons alone, into one final structure, and is the coefficient over √(3kT/m), with the density-of-states mass. It leaves out capture through excited or hydrogen-like states, other vibrations, Auger capture and light, so a real one can be far larger. The carrier is taken to be in its band, though many oxides trap holes by themselves. A host's atom between the sites, with an empty site beside it, has sometimes just swung aside by about 1 Å, with its bonds whole. A small v is a vacancy.", "notes_with_values_in_HSE06_unless_they_name_another_method": ["Some of these results are doubtful; see the notes after them."], "band_gap_eV": {"HSE06": 5.3, "DD-r²SCAN": 5.59, "HISS": 6.02, "r²SCAN": 4.36}, "level_above_valence_band_eV": {"HSE06": 0.62, "DD-r²SCAN": 0.72, "HISS": 0.87, "r²SCAN": 0.28}, "distance_between_the_minima_u½Å": {"HSE06": 0.96, "DD-r²SCAN": 1.08, "HISS": 1.27, "r²SCAN": 0.81}, "longest_move_of_an_atom_Å": {"HSE06": 0.1, "DD-r²SCAN": 0.11, "HISS": 0.13, "r²SCAN": 0.08}, "states": [{"charge": 1, "net_spin_μB": 0, "structure_in_HSE06": "One O lies 0.81 Å from a 4-fold site of C, with 2 C at 1.28 to 1.33 Å. One As lies 0.37 Å from a 4-fold site of C, with 6 C at 1.85 to 2.39 Å and 1 O at 2.39 Å. A 4-fold site of C is empty, 1.38 Å from the O and 1.19 Å from the As. Those two atoms are 2.39 Å apart. Of the host's other atoms, these have drawn apart: C–C from 1.54 to 2.28 Å.", "relaxation_energy_eV": {"HSE06": 0.19, "DD-r²SCAN": 0.2, "HISS": 0.27, "r²SCAN": 0.13}, "phonon_energy_meV": {"HSE06": 43, "DD-r²SCAN": 39, "HISS": 39, "r²SCAN": 42}, "Huang_Rhys_factor": {"HSE06": 4.5, "DD-r²SCAN": 5.0, "HISS": 7.0, "r²SCAN": 3.1}}, {"charge": 0, "net_spin_μB": 1, "structure_in_HSE06": "One O lies 0.80 Å from a 4-fold site of C, with 2 C at 1.28 to 1.32 Å. One As lies 0.45 Å from a 4-fold site of C, with 6 C at 1.89 to 2.26 Å and 1 O at 2.35 Å. A 4-fold site of C is empty, 1.42 Å from the O and 1.09 Å from the As. Those two atoms are 2.35 Å apart. Of the host's other atoms, these have drawn apart: C–C from 1.54 to 2.29 Å.", "relaxation_energy_eV": {"HSE06": 0.21, "DD-r²SCAN": 0.24, "HISS": 0.31, "r²SCAN": 0.15}, "phonon_energy_meV": {"HSE06": 44, "DD-r²SCAN": 41, "HISS": 40, "r²SCAN": 44}, "Huang_Rhys_factor": {"HSE06": 4.8, "DD-r²SCAN": 5.7, "HISS": 7.7, "r²SCAN": 3.5}}], "electron_capture": {"reaction": "As_C–O_C(+1) + e⁻ → As_C–O_C(0)", "centre": "attractive", "energy_released_eV": {"HSE06": 4.67, "DD-r²SCAN": 4.86, "HISS": 5.15, "r²SCAN": 4.08}, "barrier_on_the_curves_eV": {"HSE06": "over 2.5", "DD-r²SCAN": "over 2.5", "HISS": "over 2.5", "r²SCAN": "over 2.5"}, "Marcus's_barrier_eV": {"HSE06": "over 2.5", "DD-r²SCAN": "over 2.5", "HISS": "over 2.5", "r²SCAN": "over 2.5"}, "emitted_light_eV": {"HSE06": 4.46, "DD-r²SCAN": 4.63, "HISS": 4.84, "r²SCAN": 3.92}, "its_width_at_0_K_eV": {"HSE06": 0.23, "DD-r²SCAN": 0.24, "HISS": 0.27, "r²SCAN": 0.2}, "absorbed_light_that_frees_the_carrier_eV": {"HSE06": 4.86, "DD-r²SCAN": 5.06, "HISS": 5.42, "r²SCAN": 4.21}, "doubts_on_the_cross_section": "In HSE06 the capture releases over three times its relaxation energy, where one vibration gives far too little, and other routes usually take over. An attractive centre often captures much faster through its hydrogen-like states.", "direct_multiphonon_cross_section_at_300_K_cm²": {"HSE06": "under 1e-24", "DD-r²SCAN": "under 1e-24", "HISS": "under 1e-24", "r²SCAN": "under 1e-24"}, "in_HSE06": {"coupling_eV_per_u½Å": 0.046, "coupling_taken_at": "As_C–O_C(0)", "Sommerfeld_factor_at_300_K": 17.0}}, "hole_capture": {"reaction": "As_C–O_C(0) + h⁺ → As_C–O_C(+1)", "centre": "neutral", "energy_released_eV": {"HSE06": 0.62, "DD-r²SCAN": 0.72, "HISS": 0.87, "r²SCAN": 0.28}, "barrier_rests_on_an_extended_curve_in": "DD-r²SCAN and HISS", "barrier_on_the_curves_eV": {"DD-r²SCAN": "0.5 to over 2.5, by where the extension begins", "HISS": "0.4 to over 2.5, by where the extension begins", "r²SCAN": 0.07}, "Marcus's_barrier_eV": {"HSE06": 0.22, "DD-r²SCAN": 0.3, "HISS": 0.29, "r²SCAN": 0.03}, "emitted_light_eV": {"HSE06": 0.43, "DD-r²SCAN": 0.53, "HISS": 0.6, "r²SCAN": 0.15}, "its_width_at_0_K_eV": {"HSE06": 0.2, "DD-r²SCAN": 0.18, "HISS": 0.22}, "absorbed_light_that_frees_the_carrier_eV": {"HSE06": 0.83, "DD-r²SCAN": 0.96, "HISS": 1.18, "r²SCAN": 0.44}, "doubts_on_the_cross_section": "In HSE06 the capture releases over three times its relaxation energy, where one vibration gives far too little, and other routes usually take over.", "direct_multiphonon_cross_section_at_300_K_cm²": {"HSE06": 3.9e-17, "r²SCAN": 8.9e-15}, "in_HSE06": {"coupling_eV_per_u½Å": 0.087, "coupling_taken_at": "As_C–O_C(+1)", "Sommerfeld_factor_at_300_K": 1.0, "coefficient_at_300_K_cm³_per_s": 5.8e-10, "cross_section_cm²": {"150 K": 1.9e-17, "450 K": 9.5e-17}, "its_activation_energy_near_300_K_eV": 0.05}}, "agreement_between_methods": {"the_level_lies": {"in the gap's lower half": "HSE06, DD-r²SCAN, HISS and r²SCAN"}, "the_lower_barrier_on_the_curves_is": {"the hole's": "HSE06 and r²SCAN"}, "the_electron's_capture_is": {"inverted": "HSE06, DD-r²SCAN, HISS and r²SCAN"}, "the_hole's_capture_is": {"inverted": "HSE06, DD-r²SCAN, HISS and r²SCAN"}, "range_of_λ_among_the_hybrids_as_percent_of_its_mean": 39}, "atoms_in_HSE06": {"orbital_that_takes_the_carrier": "By Löwdin's projections at x = 0.5 and one k-point, which can make like atoms differ, it has 26% on C4 (mostly p) and 26% on C3 (mostly p), and 9% on the half of the atoms that is furthest from the defect.", "bonds_and_near_distances_that_change_most_Å_from_+1_to_0": ["C3–As1 2.388 → 2.262", "C4–As1 2.388 → 2.262", "C6–As1 1.849 → 1.885", "C5–As1 1.849 → 1.885", "C3–C8 1.527 → 1.554", "C4–C9 1.526 → 1.554"], "columns": "atom | place at x = 0, in Å from the defect's middle | move to x = 1, in Å | moments at x = 0 and 1, in μB", "nearest_atoms": ["O1 | -0.19 0.87 -0.87 | 0.02 0.03 -0.02 | 0.00 0.04", "As1 | 0.47 -0.76 0.76 | -0.08 0.04 -0.04 | 0.00 0.04", "C1 | 1.01 0.56 -0.56 | 0.01 0.01 -0.01 | 0.00 -0.02", "C2 | -0.48 1.78 -1.78 | 0.00 0.01 -0.01 | 0.00 0.00", "C3 | -1.27 -1.09 -0.84 | 0.05 -0.01 0.02 | 0.00 0.26", "C4 | -1.27 0.84 1.09 | 0.05 -0.02 0.01 | 0.00 0.26", "C5 | 1.62 -1.99 -0.01 | -0.02 0.01 0.01 | 0.00 0.04", "C6 | 1.62 0.01 1.99 | -0.02 -0.01 -0.01 | 0.00 0.04", "C7 | -0.39 -1.94 1.94 | 0.00 0.00 0.00 | 0.00 -0.02", "C8 | -2.08 -0.11 -1.68 | 0.02 -0.01 0.01 | 0.00 0.01", "C9 | -2.08 1.68 0.11 | 0.02 -0.01 0.01 | 0.00 0.01"]}, "curves_in_HSE06": {"columns": "x | Q in u½Å | the cell's energy in eV above its own minimum, of As_C–O_C(+1) | of As_C–O_C(0). Brackets mark a point that the curve leaves out, as one charge's electrons are changing their state there or before it, and a dash one that wasn't obtained.", "points": ["-3.45 | -3.31 | 2.598 | 4.042", "-2.55 | -2.44 | 1.402 | 2.582", "-1.69 | -1.62 | 0.607 | 1.494", "-0.84 | -0.81 | 0.147 | 0.705", "0.00 | 0.00 | 0.000 | 0.209", "0.25 | 0.24 | 0.012 | 0.118", "0.50 | 0.48 | 0.049 | 0.052", "0.75 | 0.72 | 0.109 | 0.013", "1.00 | 0.96 | 0.191 | 0.000", "1.82 | 1.74 | 0.599 | 0.139", "2.70 | 2.59 | 1.261 | 0.595", "3.62 | 3.47 | (2.164) | 1.418", "4.51 | 4.33 | – | 2.506"]}, "host_crystal": {"primitive_cell_Å": ["0.0000 1.7799 -1.7799", "-1.7799 -1.7799 0.0000", "0.0000 1.7799 1.7799"], "supercell_matrix": [[-3, 0, 3], [-3, 0, -3], [-3, -6, -3]], "nearest_image_Å": 10.7, "means_over_directions_in_r²SCAN": {"optical_permittivity": 5.78, "static_permittivity": 5.78}, "masses_of_one_band_and_valley_in_HSE06": {"electron": {"density_of_states": 0.48, "harmonic_mean": 0.37}, "hole": {"density_of_states": 0.61, "harmonic_mean": 0.33}}}, "notes_on_the_results": {"notes_with_values_in_HSE06_unless_they_name_another_method": ["This As_C–O_C(+1) lies 1.26 eV above the lowest that was found at that charge, and so is metastable. The level between the two charges' lowest states is at 1.89 eV from the valence band's edge.", "As_C–O_C(0) is never the lowest charge if another defect of the same atoms counts at -1 (a negative U), by at least 0.01 eV: +1 and -1 are equal at 1.88 eV from the valence band's edge.", "In DD-r²SCAN and HISS the range of the hole's barrier includes an extension from a point at which two orbitals seem to mix, which tends to be too high.", "At the charge +1 the O has left its site for the middle of a C–C bond, and the other guest has moved towards the emptied site, so the pair's name fits poorly.", "At the charge 0 the O has left its site for the middle of a C–C bond, and the other guest has moved towards the emptied site, so the pair's name fits poorly."]}, "run_times": ["HSE06 relaxation and search for lower electronic states in our DFT code, 4 runs (216 atoms): 33 to 103 s each on one H100.", "HSE06 in our DFT code: both charges' relaxations, the points of both curves, and the searches for lower electronic states (216 atoms): 389 s on one H100.", "HSE06 relaxation of the perfect supercell, and band edges in the primitive cell, in our DFT code (216 atoms): 13 s on one H100.", "HSE06 electron–phonon couplings with the band edges in our DFT code (216 atoms): 165 s on one H100.", "DD-r²SCAN in our DFT code: both charges' relaxations, the points of both curves, and the searches for lower electronic states (216 atoms): 456 s on one H100.", "DD-r²SCAN relaxation of the perfect supercell, and band edges in the primitive cell, in our DFT code (216 atoms): 15 s on one H100.", "HISS in our DFT code: both charges' relaxations, the points of both curves, and the searches for lower electronic states (216 atoms): 571 s on one H100.", "HISS relaxation of the perfect supercell, and band edges in the primitive cell, in our DFT code (216 atoms): 24 s on one H100.", "r²SCAN in our DFT code: both charges' relaxations, the points of both curves, and the searches for lower electronic states (216 atoms): 2,723 s on 32 vCPUs (AMD EPYC 9755).", "r²SCAN relaxation of the perfect supercell, and band edges in the primitive cell, in our DFT code (216 atoms): 38 s on 32 vCPUs (Intel Xeon)."]}